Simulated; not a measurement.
{"formula": "FeAl2O4", "space_group": "Fd-3m", "property": "relaxed structure and ground state", "method": {"name": "optB86b-vdW", "program": "VASP 6.6.1", "in_general": "The crystal is relaxed with density functional theory in VASP, a plane-wave PAW code, using optB86b-vdW, a nonlocal van der Waals functional, with spin. DFT starts from a learned potential's guess (PET-MAD or PET-OMat) where that lies near the starting structure, and from the starting structure too where the guess goes far. A few collinear magnetic orders are tried wherever a moment survives, and the relaxation keeps the starting symmetry unless such an order lowers it. All this is at 0 K, for perfectly ordered crystals, without zero-point energy, spin–orbit coupling or a Hubbard U. VASP gives the energies, forces and stresses, and our own optimiser moves the atoms and the cell, with the stress corrected for the finite cutoff.", "caveats": ["This functional's exchange is a GGA's, which makes a magnetic insulator's gap far too narrow, or closes it. In our test rev-vdW-DF2 gave NiCl₂ 1.0 eV, where HSE06 gave 4.2.", "The ground state's runs didn't search the filling of the open d or f shell, so a state of lower energy, perhaps with a gap, may have been missed."]}, "notes": ["This functional's exchange is a GGA's, which makes a magnetic insulator's gap far too narrow, or closes it. In our test rev-vdW-DF2 gave NiCl₂ 1.0 eV, where HSE06 gave 4.2."], "structure": {"origin_choice": 2, "cell": {"a": 8.167}, "sites": [["Fe", "8a", 0.125, 0.125, 0.125], ["Al", "16d", 0.5, 0.5, 0.5], ["O", "32e", 0.2648, 0.2648, 0.2648]], "relaxed_in": "optB86b-vdW", "starting_structure": "a calculated one from the Materials Project", "before_relaxation": {"space_group": "Fd-3m", "origin_choice": 2, "cell": {"a": 8.127}, "sites": [["Fe", "8a", 0.125, 0.125, 0.125], ["Al", "16d", 0.5, 0.5, 0.5], ["O", "32e", 0.2652, 0.2652, 0.2652]]}}, "values": {"volume_Å3_per_atom": 9.73, "density_g_per_cm3": 4.24, "band_gap_eV": 0.0, "magnetic_order": "antiferromagnetic", "net_spin_moment_μB_per_formula_unit": 0.0, "largest_atomic_spin_moment_μB": 3.14}, "notes_on_the_results": {"notes": ["Relaxed FeAl₂O₄: space group Fd-3m, 14 atoms in the primitive cell, 9.73 Å³ per atom, 4.24 g/cm³", "Neighbours: Fe has 4 O at 1.98 Å [FeO₄ tetrahedron]. Al has 6 O at 1.93 Å [AlO₆ octahedron, angles 83 to 97°]. O has 3 Al at 1.93 Å and 1 Fe at 1.98 Å. The shortest Al–Al distance is 2.89 Å, Fe–Al 3.39 Å and Fe–Fe 3.54 Å.", "Elemental Fe couldn't be calculated in optB86b-vdW, so there is no formation energy.", "Magnetism: antiferromagnetic, with no net moment. Spins are opposed in all of the Fe–Fe pairs at 3.54 Å. The spins form alternating (100) layers, 2.0 Å apart. The moments within atomic spheres, whose radii are about 0.4 of each atom's shortest bond and so grow with it, are Fe ±3.14, O ±0.07 μB.", "This is the lowest state found from 14 collinear starts. On the structure relaxed from parallel spins, rougher runs with fewer k-points give the states these energies in meV per Fe, by the share of Fe–Fe pairs that are opposed: this order (all at 3.54 Å), −33; 3/4 at 3.54 Å, −17.9; half at 3.54 Å, −0.2; parallel, 0. With the full k-points, and relaxed only where that promised a gain, this state lies 33 meV per Fe below parallel spins. Relaxing this order promised next to no gain, so its structure is the one to which the parallel start relaxed. The list leaves out further states, from +0.6 up.", "The Fe ions lie on a symmetry axis with their d level partly filled. Uniform strains that split it led to no clearly lower state, but no run started from a Jahn–Teller distortion that alternates from ion to ion. So optB86b-vdW could have missed a gap that needs such a distortion, or an order of the orbitals or charges.", "Band gap (optB86b-vdW): none, so it is a metal. The density of states at the Fermi level, averaged over about 0.1 eV, is 1.17 per eV per atom."]}, "run_times": {"this_calculation": ["VASP, optB86b-vdW single point, 21 runs (14 atoms): from 30 s (5×5×5 k-mesh, light settings) to 3.2 min (7×7×7 k-mesh, spin-polarised) on 16 vCPUs, summing to 25 min.", "VASP, optB86b-vdW single point, 3 runs (28 atoms, 64 k-points, spin-polarised, light settings): 78 s to 5.0 min each on 32 vCPUs, summing to 7.9 min.", "The learned potential PET-OMat, finite-difference Hessian to precondition DFT's relaxation (14 atoms): 13 s on 4 vCPUs (Intel Xeon).", "VASP, optB86b-vdW relaxation (14 atoms, 5×5×5 k-mesh, spin-polarised, 3 steps): 2.6 min on 16 vCPUs (Intel Xeon).", "VASP, optB86b-vdW single point with band energies (14 atoms, 7×7×7 k-mesh, bands at 47 k-points, spin-polarised): 3.6 min on 16 vCPUs (AMD EPYC).", "Together these used 13 vCPU-hours."]}}